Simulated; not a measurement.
{"formula": "Sc4Nb2Al3C3", "space_group": "C2/c", "property": "plasma frequency and Fermi velocity", "method": {"name": "r²SCAN", "program": "The DFT code and BoltzTraP2 26.3.1", "known_error": "In our tests on 28 metals, its plasma frequencies missed the measured ones by 13% in the median and were mostly too high, most of all in the magnets Fe and FeSn, at 1.7 and 2.6 times the measured."}, "notes": ["BoltzTraP2 interpolated the bands from 1116 irreducible k-points. The sums over the Fermi surface are at 300 K, without spin–orbit coupling. The plasma frequency is Drude's, unscreened. All electrons are taken to have one mean free path λ, which isn't calculated. Correlations that make electrons heavier are left out."], "values": {"plasma_frequency_eV": 2.79, "rms_fermi_velocity_1e5_m_per_s": 3.11, "resistivity_times_mean_free_path_1e-16_ohm_m2": 20.9, "lowest_plasma_frequency_eV": 1.51, "highest_plasma_frequency_eV": 3.36, "resistivity_times_mean_free_path_along_best_axis_1e-16_ohm_m2": 14.7, "resistivity_times_mean_free_path_along_worst_axis_1e-16_ohm_m2": 64.0}, "structure": {"cell": {"a": 9.756, "b": 5.641, "c": 14.67, "beta": 103.27}, "sites": [["Sc", "8f", 0.1141, 0.0746, 0.0903], ["Sc", "8f", 0.2146, 0.0887, 0.4097], ["Nb", "8f", 0.0611, 0.4126, 0.9229], ["Al", "4e", 0, 0.867, 0.25], ["Al", "8f", 0.1413, 0.4429, 0.2487], ["C", "4c", 0.25, 0.25, 0], ["C", "8f", 0.0787, 0.2637, 0.4999]], "relaxed_in": "r²SCAN", "starting_structure": "a calculated one from the Open Quantum Materials Database"}, "ground_state": {"method": "r²SCAN", "program": "dft", "energy_above_hull_meV_per_atom": 72, "magnetic_order": "none"}, "notes_on_the_results": {"notes": ["The plasma frequency is 3.36 eV at 2° from a, 3.12 along b and 1.51 at 2° from the normal to the ab plane, with a root mean square of 2.79. On their own k-mesh, these sums have 0.50 states per eV and atom at the Fermi level.", "The resistivity times λ is 14.7 × 10⁻¹⁶ Ω m² at 2° from a, 16.8 along b and 64.0 at 2° from the normal to the ab plane, with a harmonic mean of 20.9."]}, "run_times": {"this_property": ["r²SCAN single point with band energies, 8 runs (24 atoms, 120 k-points): from 15 s (bands at 57 k-points) to 67 s (bands at 558 k-points) on 16 vCPUs (AMD EPYC), summing to 6.2 min.", "BoltzTraP2, band interpolation and Boltzmann transport, 4 runs (24 atoms, 8 bands): from 4 s (57 irreducible k-points) to 9 s (1,116 irreducible k-points) on 4 vCPUs (AMD EPYC), summing to 23 s.", "Together these used 1.7 vCPU-hours."]}}